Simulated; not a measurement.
{"formula": "K3TbGe3O8(OH)2", "space_group": "Pnma", "property": "band gap", "method": {"name": "HSE06, without phonons or spin–orbit coupling", "program": "our DFT code", "known_error": "In our tests on crystals other than halides to which it gave 4 to 6 eV, HSE06 missed 14 measured band gaps by 0.4 eV on average, nearly always too narrow, and 28 edges of absorption by as much, either way."}, "notes": ["Real 4f levels can lie within the gap, and absorb light below it.", "Coordinates of k are in the reciprocal axes of the conventional cell.", "The remaining notes are on the crystal's structure and ground state.", "Tb is calculated as trivalent, with its 4f electrons held in the core, so their moment and levels are left out. Its PAW file is pslibrary's, regenerated with an added f projector that was set by agreement with VASP."], "values": {"band_gap_eV": 5.61, "gap_type": "direct", "valence_top_at": "Γ", "conduction_bottom_at": "Γ", "least_direct_gap_eV": 5.61}, "structure": {"cell": {"a": 13.702, "b": 13.609, "c": 6.052}, "sites": [["K", "4c", 0.1293, 0.25, 0.0802], ["K", "8d", 0.1324, 0.0177, 0.4133], ["Tb", "4c", 0.458, 0.25, 0.9146], ["Ge", "4c", 0.2447, 0.25, 0.589], ["Ge", "8d", 0.0992, 0.599, 0.9112], ["O", "4c", 0.1198, 0.25, 0.5782], ["O", "4c", 0.2968, 0.25, 0.8465], ["O", "8d", 0.0324, 0.6298, 0.1448], ["O", "8d", 0.0401, 0.6269, 0.6677], ["O", "8d", 0.131, 0.029, 0.9148], ["O", "8d", 0.2195, 0.6473, 0.9228], ["H", "8d", 0.0711, 0.0687, 0.8832]], "relaxed_in": "r²SCAN", "starting_structure": "a measured one from the Crystallography Open Database"}, "ground_state": {"method": "r²SCAN", "program": "our DFT code", "energy_above_hull_meV_per_atom": 0, "band_gap_eV": 4.51, "magnetic_order_without_4f_moments": "none"}, "notes_on_the_results": {"notes": ["The valence bands are as high at a point near k = (0, 0, 0.29), to within 0.01 eV.", "The remaining notes are on the crystal's structure and ground state.", "Tb's filled 4f level can really lie above the anions' bands, and narrow the gap greatly. Tb₂O₃'s measured optical gap is 3.8 eV (quoted by Gillen et al., arXiv:1208.0503), while in our test HSE06 gave 5.1 with Tb's 4f shell frozen."]}, "run_times": {"this_property": ["Our DFT code, HSE06 single point with band energies (76 atoms, 4 k-points, bands at 7 k-points): 9.3 min on 32 vCPUs (AMD EPYC)."]}}